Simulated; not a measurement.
{"formula": "Hg2CdTe2S", "space_group": "Cmc2_1", "property": "second-order optical susceptibility", "method": {"name": "r²SCAN perturbation theory to third order, for the electrons at low frequency with the ions held, on the structure from r²SCAN+rVV10", "program": "The DFT code, with our own scripts for the figures over directions", "known_error": "The error of these figures isn't known, since our tests against measurement counted no such run."}, "notes": ["The response has local fields but no excitons, and keeps r²SCAN's own gap, which is about 0.2 eV on its k-mesh, though a mesh can miss the band edges.", "If spin–orbit coupling, which this response leaves out, makes the real gap narrower than r²SCAN's is without it, the electrons' response is probably larger, and if it closes or inverts the gap these values don't hold.", "The remaining notes are on the crystal's structure and ground state.", "The ground state's two gaps alone don't show whether spin–orbit coupling has inverted the bands.", "With spin–orbit coupling a gap in r²SCAN+rVV10 is usually too narrow, unless the bands are inverted, so it needn't be nearer the real one than the gap without."], "caution": "Some of these results are doubtful; see the notes after them.", "structure": {"cell": {"a": 13.361, "b": 7.68, "c": 7.307}, "sites": [["Hg", "8b", 0.1575, 0.1805, 0], ["Cd", "4a", 0, 0.3595, 0.4562], ["Te", "8b", 0.1608, 0.1709, 0.6125], ["S", "4a", 0, 0.3436, 0.1097]], "relaxed_in": "r²SCAN+rVV10", "starting_structure": "a calculated one from the Alexandria database"}, "values": {"powder_d_pm_per_V": null, "largest_d_with_pump_and_harmonic_polarised_alike_pm_per_V": null}, "ground_state": {"method": "r²SCAN+rVV10", "program": "dft", "energy_above_hull_meV_per_atom": 56, "magnetic_order": "none"}, "notes_on_the_results": {"notes": ["This run failed a check, so its figures are only in these notes, as calculated, and aren't given as values. In r²SCAN+rVV10 the gap is only 0.21 eV, under our limit of 0.3 eV, below which a response of third order may be far off. In r²SCAN+rVV10 the least direct gap is only 0.21 eV, under our limit of 0.7 eV, below which a response of third order depends strongly on the gap, and may not be converged.", "d = χ⁽²⁾/2 in pm/V, with x, y and z along a, b and c: d₃₃ = −288, d₃₂ = +45.3, d₃₁ = +41.9, and symmetry gives the rest.", "Kurtz and Perry's root mean square over orientations, as for a powder, is 117 pm/V. With the pump and its harmonic polarised alike, d reaches 288 pm/V, along c.", "The electrons' refractive index at low frequency is 3.276 for light polarised along a, 3.224 along b and 3.186 along c. Miller's ratio, the powder's d over the cube of the mean susceptibility of 9.43, is 0.140 pm/V. The run bounds its own numerical error at 0.58 pm/V in an entry of d.", "The remaining notes are on the crystal's structure and ground state.", "In r²SCAN+rVV10, a gap as narrow as this crystal's is often half the real one, or less."]}, "run_times": {"this_property": ["r²SCAN DFPT Raman tensors and χ⁽²⁾ with their ground state (12 atoms, 36 k-points, 6×6×6 k-mesh for the density and further k-points of its own for the field's response): 35 min on 16 vCPUs (AMD EPYC)."]}}